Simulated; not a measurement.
{"formula": "KZnSF", "space_group": "P6_3mc", "property": "relaxed structure and formation energy", "method": {"name": "r²SCAN", "program": "dft", "known_error": "On compounds other than oxides and halides in our tests, it missed measured formation enthalpies by 0.06 eV per atom and volumes by 1.6% on average. Its competing phases and elements may have used any of our builds. Put on one zero, their energies agreed within 0.13 meV per atom in nine of ten, but about one magnetic run in fifty ended in another state."}, "notes": ["A learned potential took the relaxation's first steps, and DFT finished it. No distortion of lower symmetry was looked for, except any that an order of spins or orbitals brings, so the crystal may be unstable against one.", "The hull is built from a list of measured and predicted phases of these elements, in the same method. Most of those were relaxed by a learned potential and then loosely by DFT, which in a few left the potential's cell as it was.", "The formation energy is relative to bcc K, hcp Zn, orthorhombic S₈ and F₂ molecules.", "Our list of phases has no other structure of this formula, so none was compared.", "The gap in r²SCAN is typically 20 to 30% too narrow, by our tests."], "structure": {"cell": {"a": 3.897, "c": 12.381}, "sites": [["K", "2b", "1/3", "2/3", 0], ["Zn", "2a", 0, 0, 0.2499], ["S", "2b", "1/3", "2/3", 0.6965], ["F", "2a", 0, 0, 0.4081]], "relaxed_in": "r²SCAN", "before_relaxation": {"source": "a calculated one from the Alexandria database", "space_group": "P6_3mc", "cell": {"a": 3.933, "c": 12.678}, "sites": [["K", "2b", "1/3", "2/3", 0], ["Zn", "2a", 0, 0, 0.2492], ["S", "2b", "1/3", "2/3", 0.6956], ["F", "2a", 0, 0, 0.4074]]}}, "values": {"formation_energy_eV_per_atom": -1.928, "energy_above_hull_meV_per_atom": 27, "cohesive_energy_eV_per_atom": 3.47, "band_gap_eV": 3.17, "gap_is_direct": true, "least_direct_gap_eV": 3.17, "density_g_per_cm3": 3.17, "volume_Å3_per_atom": 20.36, "magnetic_order": "none", "dimensions_of_bonding": 3, "is_polar": true, "nearest_neighbours_Å": {"Zn–F": 1.96, "Zn–S": 2.35, "K–F": 2.52}, "neighbours": {"K": "3 F at 2.52 Å and 3 S at 3.31 Å [KF₃S₃ octahedron, angles 72 to 101°; 1 more S at 3.76 Å]", "Zn": "1 F at 1.96 Å and 3 S at 2.35 Å [ZnFS₃ tetrahedron, angles 106 to 112°]", "S": "3 Zn at 2.35 Å and 3 K at 3.31 Å", "F": "1 Zn at 1.96 Å and 3 K at 2.52 Å"}, "shortest_distances_of_other_pairs_Å": {"K–Zn": 3.83, "K–K": 3.9, "Zn–Zn": 3.9}, "lowest_mixture_of_other_formulas": [{"formula": "KF", "space_group": "Fm-3m", "share_of_atoms": 0.5, "formation_energy_eV_per_atom": -2.929, "structure_is_from": "the Materials Project"}, {"formula": "ZnS", "space_group": "F-43m", "share_of_atoms": 0.5, "formation_energy_eV_per_atom": -0.982, "structure_is_from": "the Materials Project"}], "energy_above_that_mixture_meV_per_atom": 27}, "notes_on_the_results": {"notes": ["Through its 3 S and 1 F, Zn shares corners with 6 Zn (Zn–S–Zn 112°). That count leaves out K.", "No moments survive from a start with parallel spins.", "The band gap is direct, at Γ."]}, "run_times": {"relaxation_and_ground_state": ["The learned potential PET-MAD, first guess at the structure, which DFT may not use (8 atoms): 11 s on 4 vCPUs (Intel Xeon).", "r²SCAN single point, 2 runs (8 atoms): 9 s (300 k-points) and 13 s (72 k-points, spin-polarised) on 4 vCPUs (Intel Xeon).", "r²SCAN relaxation (8 atoms, 72 k-points, 5 steps): 8 s on 4 vCPUs (AMD EPYC).", "r²SCAN single point with band energies, 2 runs (8 atoms, 72 k-points): 7 s (bands at 3 k-points) and 21 s (bands at 63 k-points) on 4 vCPUs (Intel Xeon).", "Together these used 4.6 vCPU-minutes."]}}